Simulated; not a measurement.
{"formula": "Hf2GaN", "space_group": "R-3m", "property": "surface energy and work function", "of": {"face": "(1 0 -1 1)", "termination": "half a plane of Ga, with Hf at 0.63 Å beneath it as cut"}, "method": {"name": "r²SCAN on a slab", "program": "dft", "known_error": "In our r²SCAN tests, work functions were 0.2 eV too low on average and up to 0.7 (37 faces of 16 crystals), and five elements' mean surface energies within 21% of measurement; compounds' are untested."}, "notes": ["The surface stress is rough: in our test on one face of a metal, it went from 0.8 to 1.9 N/m with the mesh and the thickness.", "The cut leaves half of one plane on each side, and a face that ends in a whole plane can have very different values.", "The cut breaks 26.8 Hf–Hf (3.13 to 3.20 Å), 13.4 Hf–Ga (2.87 Å), 8.9 Ga–Ga (3.20 Å) and 8.9 Hf–N (2.24 Å) bonds per nm², for the two new faces together.", "The slab is bare and stoichiometric. A learned potential (PET-OMat) chose its cut and starting positions, from which r²SCAN relaxed it. A reconstruction may have been missed, and no other thickness was tried.", "The values leave out spin–orbit coupling."], "caution": "The crystal's structure or ground state is in some doubt; see the notes after the results.", "values": {"surface_energy_J_per_m2": 1.96, "work_function_eV": 3.96, "tensile_surface_stress_averaged_over_directions_N_per_m": 1.8, "outer_atoms_move_out_from_slab_middle_A": {"Ga": -0.43}}, "structure": {"cell": {"a": 3.202, "c": 20.767}, "sites": [["Hf", "6c", 0, 0, 0.2276], ["Ga", "3a", 0, 0, 0], ["N", "3b", 0, 0, 0.5]], "relaxed_in": "r²SCAN", "starting_structure": "a calculated one from the Alexandria database", "slab": {"atoms": 48, "thickness_A": 16.5, "surface_cell": {"a": 3.2, "b": 13.97, "gamma": 90.0}}}, "ground_state": {"method": "r²SCAN", "program": "dft", "energy_above_hull_meV_per_atom": 98, "magnetic_order": "none"}, "notes_on_the_results": {"notes": ["Another cut of this face gives 1.99 J/m², as the mean of its two sides.", "Another cut of this face gives 1.83 J/m².", "The remaining notes are on the crystal's structure and ground state.", "Another structure of this formula, one built by analogy with a form of Ti₂GaN, in space group P6_3/mmc, lies 53 meV per atom below the crystal."]}, "run_times": {"this_property": ["The learned potential PET-OMat, first guess at the structure, which DFT may not use (4 atoms): 9 s on 4 vCPUs (AMD EPYC).", "The learned potential PET-OMat, screening and relaxations of candidate slabs, 3 runs (at most 112 atoms): from 33 s (1 face) to 2.4 min (13 faces) on 16 vCPUs (AMD EPYC), summing to 3.8 min.", "r²SCAN relaxation in a fixed cell, 4 runs (cell with vacuum): from 96 s (24 atoms, 60 k-points, 7 steps) to 10 min (48 atoms, 36 k-points, 7 steps) on 16 vCPUs (Intel Xeon), summing to 20 min.", "r²SCAN relaxation in a fixed cell (8 atoms, 144 k-points, cell with vacuum, 4 steps): 18 s on 4 vCPUs (Intel Xeon).", "r²SCAN single point, 5 runs: from 52 s (8 atoms, 1,728 k-points) to 5.8 min (48 atoms, 72 k-points, cell with vacuum) on 16 vCPUs (Intel Xeon), summing to 12 min.", "r²SCAN single point, 5 runs: from 16 s (8 atoms, 289 k-points, cell with vacuum) to 1.8 min (8 atoms, 1,632 k-points) on 4 vCPUs (Intel Xeon), summing to 4.8 min.", "Together these used 9.7 vCPU-hours.", "These runs were for 5 cuts of its faces together."]}}